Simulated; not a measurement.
{"material": "Pnma Co₂Si(001) on F-43m CdSe(110)", "family": "metals on semiconductors and insulators", "design": {"substrate": "CdSe F-43m", "film": "Co2Si", "fit": 1}, "method": "One abrupt interface between two stoichiometric slabs in vacuum, at 0 K, with the film strained to the substrate. Indices are on the axes of each space group's standard setting. Each crystal was relaxed beforehand in r²SCAN+rVV10 in VASP. The learned potential PET-MAD ranked its faces and endings, and with D3 chose the arrangement, and but for magnetic metals and some other magnets set the film's thinning and inner displacements and each slab's far face, which DFT holds as they are. r²SCAN+rVV10 in our DFT code (PAW, 480 eV, dipole correction) relaxed up to 6 Å on each side of the interface, and the same atoms of each slab alone, for up to three pairs of endings. The values are those of the pair with the highest work of separation less the cost of its two cuts, which is the potential's less what the bare slabs gain in DFT. Band edges are those of the unstrained bulk crystals in HSE06, plus any spin–orbit shift from r²SCAN in VASP, lined up by the atoms' potentials in each slab's middle, and followed to the interface along any field there.", "check_against_measurements": {"summary": "The barriers were compared with published measurements on 249 pairs, whatever face was measured and with a pair's two barriers related by its measured gap, and were 0.45 eV off for electrons and 0.53 for holes (root mean square), with the largest misses on wide gaps. Their differences between two substrates under one metal beat predicting none, though for electrons only narrowly without the gaps of over 5 eV, but those between two metals on one substrate didn't: they were 0.44 eV off against 0.38, though 70% of those measured at 0.2 eV or more had the right sign. The works were compared with those of 62 pairs, mostly from liquid drops on ceramics or glass and then raised by 28% (the median by which the solid metals' calculated surface energies exceed their liquids' measured surface tensions), and were 0.76 J/m² too high on average, most of all on nitrides, SiC and diamond, and their differences were worse than predicting none (1.04 against 0.54 J/m²). The dipole is unchecked. Where two metals' barriers were calculated to differ by 0.65 eV or more, the measured difference was typically a third of that, so a ranking of metals is the calculation's, and may not hold in real contacts. The 25 electron barriers that were calculated at 0.6 eV or less, with 1.5 eV or more for holes, were 0.5 eV too low on average. About a fifth of the library was added after this comparison: most of its magnets, ordered alloys and semimetals, every crystal of over 24 atoms, and those with Pr, Nd or a noble gas. Eleven electron barriers with those metals, seven of them Cr's, were then 0.77 eV off, or 0.43 without Cr on BN, which was 2.2 eV too low. Three more were stopped unfinished.", "properties": {"electron barrier": {"bar": "missed, with an error in a change of substrate of 0.63 eV, against a bar of 0.40 and 1.31 for predicting no change", "least_change_taken_as_resolved": "0.65 eV"}, "hole barrier": {"bar": "missed, with an error in a change of substrate of 0.80 eV, against a bar of 0.40 and 1.71 for predicting no change", "least_change_taken_as_resolved": "0.8 eV"}}, "failed": {"a barrier's change between two metals on one substrate": "an error of 0.44 eV, against a bar of 0.40 and 0.38 for predicting no change", "work of separation": "an error in a change of 1.04 J/m², against a bar of 0.45 and 0.54 for predicting no change"}}, "known_limit": "Against measurements of liquid metals on crystals with a gap, this method's works of separation did worse than predicting no change. They are those of ideal, clean faces, and can be many times the measured ones, above all on diamond, SiC and nitrides. Our DFT code often warns that a k-mesh, which is shifted off Γ, lacks the crystal's symmetry. For 107 bulk crystals with that warning, the HSE06 gaps were within 0.1 eV of VASP's. Its effect on the slabs is untested.", "warnings": ["Co₂Si is taken to have no magnetic order, and so has no spin here, whether or not r²SCAN would give it a moment.", "Nothing tests how far the two crystals would react in time, or whether this interface could be grown. Other faces, endings or oxygen contents can give very different values."], "caution": "Some of these results are doubtful; see the notes after them.", "substrate": {"formula": "CdSe", "space_group": "F-43m", "lattice_lengths_A": [6.111, 6.111, 6.111], "face": "(110)", "cells_in_the_ending": 1, "outer_planes_before_relaxing": "CdSe, CdSe at 2.2 Å", "on_the_relaxed_bare_face": "each element's outermost atom lies at a depth of 0.0 Å for Se and 0.7 Å for Cd", "hse06_gap_eV": 1.39, "r2scan_rvv10_gap_without_spin_orbit_coupling_eV": 1.01, "spin_orbit_coupling_included": true, "bare_ionisation_energy_eV": 6.18, "bare_electron_affinity_eV": 4.79}, "film": {"formula": "Co2Si", "space_group": "Pnma", "lattice_lengths_A": [4.798, 3.659, 6.982], "face": "(001)", "cells_in_the_ending": 1, "outer_planes_before_relaxing": "CoSi, Co at 1.1 Å, Co at 1.5 Å, CoSi at 2.4 Å", "on_the_relaxed_bare_face": "each element's outermost atom lies at a depth of 0.0 Å for Co and 0.2 Å for Si", "note": "The lattice lengths are the unstrained crystal's, and the bare levels the strained film's.", "bare_work_function_eV": 4.67}, "fit": "3 cells of Co₂Si(001) on 2 of CdSe(110), with [1-10] along [001], in 52.8 Å² and 116 atoms; the film is strained by +4.0% and −3.6% in the plane and +0.6% along its normal", "values": {"electron_barrier_eV": -0.27, "hole_barrier_eV": 1.66, "work_of_separation_J_per_m2": 1.59, "shortest_distance_across_A": 2.31, "interface_dipole_eV": 0.15}, "standard_errors": {"electron_barrier_eV": 0.27, "hole_barrier_eV": 0.27, "interface_dipole_eV": 0.27}, "definitions": {"electron_barrier_eV": "The substrate's conduction edge less the Fermi level.", "hole_barrier_eV": "The Fermi level less the substrate's valence edge.", "work_of_separation_J_per_m2": "The energy to part the interface into two relaxed slabs, with the film still strained.", "shortest_distance_across_A": "The shortest distance between an atom of the substrate and one of the film.", "interface_dipole_eV": "How far joining raises the film's levels against the substrate's, from where a common vacuum level puts them.", "standard_errors": "Rough allowances for tied endings, a field in a slab, charge in r²SCAN's bands or a semimetal's gap on the k-mesh. They aren't statistical, and leave out the method's own error."}, "search": ["the learned potential PET-MAD, with D3's dispersion, relaxed 32 placings, and has a work of separation of 1.76 J/m² for this one", "CdSe ends, before relaxing and in one cell of its face, in CdSe, CdSe at 2.2 Å", "Co₂Si ends, before relaxing and in one cell of its face, in CoSi, Co at 1.1 Å, Co at 1.5 Å, CoSi at 2.4 Å"], "other_endings": [], "bonding": "shortest distance across 2.31 Å (Co–Se, the film's atom first); contacts within 1.17 times their covalent radii and 0.7 Å of both atoms' shortest: Co–Se 9.5 per nm² at 2.31–2.37 Å, Co–Cd 9.5 per nm² at 2.51–3.12 Å, Si–Cd 3.8 per nm² at 2.64–2.81 Å", "structure": {"cell_A": [[0.0, 6.111, 0.0], [-8.642, 0.0, 0.0], [0.0, 0.0, 50.4]], "symbols": "Cd Se Cd Se Cd Se Cd Se Cd Se Cd Se Cd Se Cd Se Cd Se Cd Se Cd Se Cd Se Cd Se Cd Se Cd Se Cd Se Cd Se Cd Se Cd Se Cd Se Cd Se Cd Se Co Si Co Co Si Co Co Si Co Co Si Co Co Si Co Co Si Co Co Si Co Co Si Co Co Si Co Co Si Co Co Si Co Co Si Co Co Si Co Co Si Co Co Si Co Co Si Co Co Si Co Co Si Co Co Si Co Co Si Co Co Si Co Co Si Co Co Si Co Co Si Co", "substrate_atoms": 44, "positions_from_the_learned_potential_A": [[-4.32, 0.48, 7.72], [-2.15, 1.69, 6.99], [-2.16, 3.07, 9.22], [-4.32, 4.6, 9.38], [-4.32, 0.04, 11.54], [-2.16, 1.57, 11.45], [-2.16, 3.06, 13.65], [-4.32, 4.58, 13.65], [-4.32, 0.0, 15.81], [-2.16, 1.53, 15.81], [-2.16, 3.06, 17.97], [-4.32, 4.58, 17.97], [-4.32, 0.0, 20.13], [-2.16, 1.53, 20.13], [-2.16, 3.06, 22.29], [-4.32, 4.58, 22.29], [-4.31, 0.08, 24.35], [-2.13, 1.53, 24.5], [-2.2, 3.21, 26.5], [-4.37, 4.67, 26.51], [-4.22, 5.57, 28.94], [-2.67, 3.16, 29.3], [-8.64, 0.48, 7.72], [-6.48, 1.69, 6.99], [-6.48, 3.07, 9.22], [-8.64, 4.6, 9.38], [-8.64, 0.04, 11.54], [-6.48, 1.57, 11.45], [-6.48, 3.06, 13.65], [0.0, 4.58, 13.65], [0.0, 0.0, 15.81], [-6.48, 1.53, 15.81], [-6.48, 3.06, 17.97], [0.0, 4.58, 17.97], [0.0, 0.0, 20.13], [-6.48, 1.53, 20.13], [-6.48, 3.06, 22.29], [0.0, 4.58, 22.29], [-8.6, 0.02, 24.4], [-6.47, 1.55, 24.47], [-6.41, 2.96, 26.68], [-8.56, 4.51, 26.52], [-8.39, 5.24, 28.97], [-5.94, 1.67, 28.94], [-7.12, 3.38, 43.41], [-5.75, 1.44, 43.23], [-0.68, 3.43, 42.46], [-7.86, 1.37, 42.1], [-7.11, 3.36, 41.21], [-5.6, 1.23, 40.94], [-0.33, 2.93, 40.08], [-7.42, 0.75, 39.78], [-6.68, 2.75, 38.99], [-5.24, 0.72, 38.54], [-0.21, 2.77, 37.8], [-7.52, 0.89, 37.49], [-7.05, 3.27, 36.58], [-5.71, 1.39, 36.27], [-0.68, 3.44, 35.53], [-7.88, 1.41, 35.07], [-7.15, 3.43, 34.3], [-5.58, 1.23, 33.99], [-0.33, 2.93, 33.13], [-7.41, 0.75, 32.82], [-6.66, 2.77, 32.05], [-5.18, 0.72, 31.58], [-0.08, 2.63, 30.92], [-7.41, 0.85, 30.56], [-1.36, 1.34, 43.41], [-8.63, 5.51, 43.23], [-3.56, 1.39, 42.46], [-2.1, 5.44, 42.1], [-1.35, 1.33, 41.21], [-8.49, 5.31, 40.94], [-3.21, 0.9, 40.08], [-1.66, 4.82, 39.78], [-0.91, 0.71, 38.99], [-8.12, 4.79, 38.54], [-3.09, 0.73, 37.8], [-1.76, 4.96, 37.49], [-1.29, 1.24, 36.58], [-8.59, 5.46, 36.27], [-3.56, 1.4, 35.54], [-2.13, 5.47, 35.07], [-1.37, 1.37, 34.3], [-8.5, 5.31, 33.98], [-3.18, 0.87, 33.15], [-1.69, 4.83, 32.8], [-0.89, 0.71, 31.99], [-8.17, 4.76, 31.56], [-2.95, 0.64, 30.96], [-1.8, 4.92, 30.52], [-4.24, 5.41, 43.41], [-2.87, 3.48, 43.23], [-6.44, 5.46, 42.46], [-4.98, 3.41, 42.1], [-4.23, 5.4, 41.21], [-2.72, 3.27, 40.94], [-6.09, 4.97, 40.08], [-4.54, 2.79, 39.78], [-3.79, 4.79, 38.99], [-2.36, 2.75, 38.54], [-5.97, 4.81, 37.8], [-4.64, 2.92, 37.49], [-4.17, 5.31, 36.58], [-2.83, 3.43, 36.27], [-6.45, 5.48, 35.53], [-5.0, 3.43, 35.06], [-4.26, 5.44, 34.3], [-2.72, 3.26, 33.99], [-6.09, 4.98, 33.14], [-4.51, 2.75, 32.76], [-3.85, 4.79, 32.02], [-2.34, 2.73, 31.55], [-6.02, 4.74, 30.91], [-4.7, 2.97, 30.44]], "relaxed_positions_A": [[-4.32, 0.48, 7.72], [-2.15, 1.69, 6.99], [-2.16, 3.07, 9.22], [-4.32, 4.6, 9.38], [-4.32, 0.04, 11.54], [-2.16, 1.57, 11.45], [-2.16, 3.06, 13.65], [-4.32, 4.58, 13.65], [-4.32, 0.0, 15.81], [-2.16, 1.53, 15.81], [-2.16, 3.06, 17.97], [-4.32, 4.58, 17.97], [-4.32, 0.0, 20.13], [-2.16, 1.53, 20.13], [-2.16, 3.06, 22.29], [-4.32, 4.58, 22.29], [-4.33, 0.07, 24.38], [-2.13, 1.52, 24.48], [-2.21, 3.18, 26.51], [-4.39, 4.63, 26.48], [-4.17, 5.57, 28.95], [-2.68, 3.19, 29.31], [-8.64, 0.48, 7.72], [-6.48, 1.69, 6.99], [-6.48, 3.07, 9.22], [-8.64, 4.6, 9.38], [-8.64, 0.04, 11.54], [-6.48, 1.57, 11.45], [-6.48, 3.06, 13.65], [0.0, 4.58, 13.65], [0.0, 0.0, 15.81], [-6.48, 1.53, 15.81], [-6.48, 3.06, 17.97], [0.0, 4.58, 17.97], [0.0, 0.0, 20.13], [-6.48, 1.53, 20.13], [-6.48, 3.06, 22.29], [0.0, 4.58, 22.29], [-8.6, 0.01, 24.43], [-6.48, 1.56, 24.46], [-6.44, 2.94, 26.73], [-8.58, 4.49, 26.5], [-8.55, 5.46, 28.91], [-5.92, 1.62, 28.96], [-7.11, 3.37, 43.45], [-5.74, 1.43, 43.27], [-0.66, 3.42, 42.5], [-7.85, 1.36, 42.14], [-7.1, 3.35, 41.25], [-5.59, 1.22, 40.97], [-0.31, 2.92, 40.12], [-7.41, 0.74, 39.81], [-6.66, 2.74, 39.02], [-5.22, 0.71, 38.58], [-0.19, 2.76, 37.83], [-7.5, 0.88, 37.52], [-7.03, 3.26, 36.62], [-5.7, 1.38, 36.31], [-0.66, 3.42, 35.56], [-7.86, 1.38, 35.09], [-7.14, 3.41, 34.32], [-5.57, 1.22, 34.03], [-0.32, 2.93, 33.14], [-7.4, 0.73, 32.83], [-6.67, 2.78, 32.04], [-5.19, 0.74, 31.6], [-0.09, 2.65, 30.92], [-7.43, 0.86, 30.57], [-1.35, 1.33, 43.45], [-8.62, 5.5, 43.27], [-3.54, 1.38, 42.5], [-2.09, 5.43, 42.14], [-1.34, 1.31, 41.25], [-8.47, 5.3, 40.97], [-3.19, 0.89, 40.12], [-1.65, 4.81, 39.81], [-0.9, 0.7, 39.02], [-8.1, 4.78, 38.58], [-3.07, 0.72, 37.83], [-1.74, 4.95, 37.52], [-1.27, 1.22, 36.62], [-8.58, 5.45, 36.31], [-3.54, 1.38, 35.56], [-2.1, 5.45, 35.09], [-1.36, 1.36, 34.33], [-8.48, 5.29, 34.02], [-3.17, 0.88, 33.16], [-1.68, 4.82, 32.8], [-0.89, 0.72, 32.01], [-8.17, 4.76, 31.56], [-2.95, 0.65, 30.97], [-1.81, 4.95, 30.53], [-4.23, 5.4, 43.45], [-2.86, 3.47, 43.27], [-6.42, 5.45, 42.5], [-4.97, 3.39, 42.14], [-4.22, 5.39, 41.25], [-2.71, 3.26, 40.97], [-6.07, 4.96, 40.12], [-4.53, 2.78, 39.81], [-3.78, 4.78, 39.02], [-2.34, 2.74, 38.58], [-5.95, 4.79, 37.83], [-4.62, 2.91, 37.52], [-4.15, 5.3, 36.62], [-2.82, 3.42, 36.31], [-6.42, 5.45, 35.56], [-4.98, 3.42, 35.09], [-4.25, 5.43, 34.32], [-2.71, 3.25, 34.02], [-6.08, 4.97, 33.14], [-4.51, 2.77, 32.78], [-3.85, 4.81, 32.01], [-2.35, 2.75, 31.56], [-6.02, 4.76, 30.9], [-4.7, 2.97, 30.47]], "largest_force_eV_per_A": 0.019}, "notes_on_the_results": {"warnings": ["The Fermi level has reached r²SCAN's own conduction band, whose carriers hold it back, so the barriers are less sure. The edges are read just behind the relaxed atoms.", "A negative barrier's size isn't reliable, since the edges were corrected after the charge had settled, and the k-mesh misses the band's extremum. It means that there is little or no barrier, and that the other is about the gap.", "The joined cell has rearranged, moving an atom of Se in CdSe by 1.8 Å, and another search could end elsewhere.", "The crystals have begun to react or mix, and the values include that. These atoms have lost at least half of their shortest bonds to their own crystal, and are bonded to the other: 1 Cd of CdSe (from Se to Co).", "Co₂Si relaxed to a volume 6% under that of the measured structure from which it started."]}, "run_times": ["structure search with the learned potential PET-MAD and D3 (116 atoms): 231 s on 16 vCPUs (AMD EPYC).", "r²SCAN+rVV10 potentials and edges of a bulk crystal in our DFT code (2 atoms): 6 s on 16 vCPUs (Intel Xeon).", "HSE06 band edges of a bulk crystal in our DFT code (2 atoms): 11 s on 16 vCPUs (Intel Xeon).", "r²SCAN+rVV10 relaxation of a slab in our DFT code, 3 runs (44 to 116 atoms): 33 to 992 s each on 16 vCPUs (AMD EPYC, Intel Xeon).", "r²SCAN+rVV10 single point of a slab in our DFT code, 3 runs (44 to 116 atoms): 76 to 464 s each on 16 vCPUs (AMD EPYC, Intel Xeon)."]}